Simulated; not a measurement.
{"formula": "GaAs", "space_group": "F-43m", "property": "the gap and the moments in a hybrid functional", "method": {"name": "a hybrid functional, starting from the crystal as relaxed in r²SCAN", "program": "dft", "settings": {"hybrid": "PBE0"}, "run_in": "PBE0", "as_run": ["The DFT code calculated the crystal as relaxed in r²SCAN, with no atom moved, in PBE0, which has 25% exact exchange at every range, with the rest of exchange and correlation from PBE."], "in_general": "Bands and any moments are made self-consistent in the hybrid from the ground state's magnetic order, with atoms held and without spin–orbit coupling. The less a crystal screens, the more exact exchange it needs. In our tests against 125 nonmagnetic solids' measured gaps, HSE06 was mostly nearer where PBE0 gave under 5 eV, which averaged 0.5 too wide. PBE0 was nearer above. Beyond 6.5 eV both fell short. The DFT code gives the levels and the moments, and our own scripts find the band edges among them."}, "notes": ["The DFT code calculated the crystal as relaxed in r²SCAN, with no atom moved, in PBE0, which has 25% exact exchange at every range, with the rest of exchange and correlation from PBE."], "structure": {"cell": {"a": 5.666}, "sites": [["Ga", "4a", 0, 0, 0], ["As", "4c", 0.25, 0.25, 0.25]], "relaxed_in": "r²SCAN", "starting_structure": "a measured one from the Crystallography Open Database"}, "values": {"band_gap_by_PBE0_in_eV": 1.93}, "notes_on_the_results": {"notes": ["Band gap (PBE0): 1.93 eV, direct, at Γ. r²SCAN's own gap is 0.96 eV, and direct."]}, "run_times": {"this_calculation": ["PBE0 single point (2 atoms, 7×7×7 k-mesh): 6 s on 16 vCPUs (Intel Xeon).", "PBE0 single point with band energies (2 atoms, 7×7×7 k-mesh, bands at 1 k-point): 57 s on 16 vCPUs (Intel Xeon).", "Together these used 17 vCPU-minutes."]}}